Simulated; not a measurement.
{"formula": "Zr4ZnGa3", "space_group": "Pmm2", "property": "plasma frequency and Fermi velocity", "method": {"name": "r²SCAN", "program": "The DFT code and BoltzTraP2 26.3.1", "known_error": "In our tests on 28 metals, its plasma frequencies missed the measured ones by 13% in the median and were mostly too high, most of all in the magnets Fe and FeSn, at 1.7 and 2.6 times the measured."}, "notes": ["BoltzTraP2 interpolated the bands from 592 irreducible k-points. The sums over the Fermi surface are at 300 K, without spin–orbit coupling. The plasma frequency is Drude's, unscreened. All electrons are taken to have one mean free path λ, which isn't calculated. Correlations that make electrons heavier are left out."], "structure": {"cell": {"a": 3.81, "b": 3.937, "c": 10.251}, "sites": [["Zr", "1a", 0, 0, 0], ["Zr", "1b", 0, 0.5, 0.4998], ["Zr", "1c", 0.5, 0, 0.2872], ["Zr", "1d", 0.5, 0.5, 0.7875], ["Zn", "1a", 0, 0, 0.7226], ["Ga", "1b", 0, 0.5, 0.224], ["Ga", "1c", 0.5, 0, 0.5643], ["Ga", "1d", 0.5, 0.5, 0.0636]], "relaxed_in": "r²SCAN", "starting_structure": "a calculated one from the Alexandria database"}, "values": {"plasma_frequency_eV": 3.76, "rms_fermi_velocity_1e5_m_per_s": 4.12, "resistivity_times_mean_free_path_1e-16_ohm_m2": 14.7, "lowest_plasma_frequency_eV": 2.75, "highest_plasma_frequency_eV": 5.11, "resistivity_times_mean_free_path_along_best_axis_1e-16_ohm_m2": 7.79, "resistivity_times_mean_free_path_along_worst_axis_1e-16_ohm_m2": 28.8}, "ground_state": {"method": "r²SCAN", "program": "dft", "energy_above_hull_meV_per_atom": 28, "magnetic_order": "none"}, "notes_on_the_results": {"notes": ["The plasma frequency is 5.11 eV along a, 2.96 along c and 2.75 along b, with a root mean square of 3.76. On their own k-mesh, these sums have 0.61 states per eV and atom at the Fermi level.", "The resistivity times λ is 7.79 × 10⁻¹⁶ Ω m² along a, 24.7 along c and 28.8 along b, with a harmonic mean of 14.7."]}, "run_times": {"this_property": ["r²SCAN single point with band energies (8 atoms, 288 k-points, bands at 98 k-points): 26 s on 4 vCPUs (AMD EPYC).", "r²SCAN single point with band energies, 4 runs (8 atoms, 288 k-points): from 11 s (bands at 320 k-points) to 21 s (bands at 592 k-points) on 16 vCPUs (AMD EPYC), summing to 61 s.", "BoltzTraP2, band interpolation and Boltzmann transport, 3 runs (8 atoms, 7 bands): from 4 s (98 irreducible k-points) to 6 s (592 irreducible k-points) on 4 vCPUs (AMD EPYC), summing to 15 s.", "Together these used 19 vCPU-minutes."]}}